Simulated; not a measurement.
{"formula": "La5As4N", "space_group": "I4", "property": "effective masses", "method": {"name": "r²SCAN+rVV10 without spin–orbit coupling or phonons, as the bare bands' conductivity masses, averaged over each edge's carriers at 300 K", "program": "The DFT code and BoltzTraP2 26.3.1", "known_error": "In our tests against HSE06 with spin–orbit coupling, r²SCAN's mean masses were 8% off for the electrons of 12 semiconductors and 13% off for the holes of nine, which were mostly too light."}, "notes": ["A carrier's mass is the harmonic mean over directions.", "The distance to the next band is the least at one k-point, among the states within 0.1 eV of the edge.", "Spin–orbit coupling splits a degenerate valence top, and can make the holes' density-of-states mass lighter.", "Coordinates of k are in the reciprocal axes of the conventional cell."], "caution": "The crystal's structure or ground state is in some doubt; see the notes after the results.", "structure": {"cell": {"a": 9.461, "c": 6.138}, "sites": [["La", "2a", 0, 0, 0], ["La", "8c", 0.0923, 0.2788, 0.4454], ["As", "8c", 0.0946, 0.3019, 0.9398], ["N", "2a", 0, 0, 0.3797]], "relaxed_in": "r²SCAN+rVV10", "starting_structure": "a calculated one from the Alexandria database"}, "values": {"electron_mass_mₑ": 0.21, "electron_masses_by_direction_mₑ": {"in the ab plane": 0.15, "along c": 1.9}, "electron_density_of_states_mass_mₑ": 0.32, "effective_density_of_conduction_states_at_300_K_per_cm3": 4.6e+18, "conduction_bottom_at": "zone-boundary point k = (1, 0, 0)", "distance_to_the_next_conduction_band_eV": 0.76, "hole_mass_mₑ": 0.49, "hole_masses_by_direction_mₑ": {"in the ab plane": 0.36, "along c": 1.5}, "hole_density_of_states_mass_mₑ": 1.0, "effective_density_of_valence_states_at_300_K_per_cm3": 2.7e+19, "valence_top_at": "Γ", "distance_to_the_next_valence_band_eV": 0.0}, "ground_state": {"method": "r²SCAN+rVV10", "program": "dft", "energy_above_hull_meV_per_atom": 102, "magnetic_order": "none"}, "notes_on_the_results": {"notes": ["Two bands meet at the valence top, to within 5 meV.", "The remaining notes are on the crystal's structure and ground state.", "In r²SCAN+rVV10, a gap as narrow as this crystal's is often half the real one, or less."]}, "run_times": {"this_property": ["r²SCAN+rVV10 single point with band energies, 2 runs (10 atoms, 96 k-points): 29 s (bands at 1 k-point) and 57 s (bands at 31 k-points) on 4 vCPUs (Intel Xeon).", "r²SCAN+rVV10 single point with band energies, 5 runs (10 atoms, 96 k-points): from 33 s (bands at 253 k-points) to 1.7 min (bands at 184 k-points) on 16 vCPUs (Intel Xeon), summing to 4.6 min.", "BoltzTraP2, band interpolation and Boltzmann transport (10 atoms, 4 bands, 684 irreducible k-points): 16 s on 4 vCPUs (AMD EPYC).", "Together these used 80 vCPU-minutes."]}}